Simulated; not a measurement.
{"formula": "Ag8SiS6", "space_group": "Pna2_1", "property": "the gap in a hybrid that is tuned to an exact condition in this crystal", "method": {"name": "an optimally tuned hybrid, starting from the crystal as relaxed in r²SCAN", "program": "Our DFT code; Quantum ESPRESSO 7.5 and the patched development version 8.0dev_s227 for the tuning; Wannier90 4.0.3", "run_in": "an optimally tuned hybrid with spin–orbit coupling", "in_general": "It is a PBE-based variant of Wing et al.'s hybrid (arXiv:2012.03278). Exact exchange has a share 1/ε∞ at long range. At short range it is tuned until removing an electron from a valence Wannier function costs its level's depth. Elements beyond Ni bring spin–orbit coupling. On 16 simple solids' measured cells, ours missed measured gaps by 0.13 eV on average, 0.4 at worst, allowing for omitted zero-point motion. Quantum ESPRESSO gives the energies, Wannier90 the function, pydefect the images' term and our DFT code the bands. Our own scripts find the share and the function's level and spread, and take spin–orbit coupling and off-mesh edges from a simpler hybrid.", "caveats": ["With r²SCAN's permittivity in place of a hybrid's, this version's gaps lay 0.1 eV under the published method's on average in 16 solids, and 0.3 eV under at most."]}, "notes": ["The crystal as relaxed in r²SCAN was calculated, with no atom moved, in a hybrid based on PBE whose share of exact exchange changes smoothly with the distance between electrons, from one value to another, and is half-way at 1.3 Å. That distance, set by a range parameter of 0.2 per bohr, is held fixed. Quantum ESPRESSO and Wannier90 tuned the share, and our DFT code gave the bands."], "caution": "Some of these results are doubtful; see the notes after them.", "values": {"band_gap_by_the_optimally_tuned_hybrid_in_eV": 1.92, "excess_of_the_least_direct_gap_over_the_band_gap_by_the_optimally_tuned_hybrid_in_eV": 0, "tuned_share_of_exact_exchange_at_short_range_in_%": 27.6, "spread_of_the_Wannier_function_that_it's_tuned_on_in_Å²": 2.29}, "structure": {"cell": {"a": 15.084, "b": 7.463, "c": 10.571}, "sites": [["Ag", "4a", 0.0125, 0.0155, 0], ["Ag", "4a", 0.0611, 0.2333, 0.2249], ["Ag", "4a", 0.0684, 0.5717, 0.9063], ["Ag", "4a", 0.0888, 0.607, 0.5813], ["Ag", "4a", 0.1325, 0.2682, 0.7569], ["Ag", "4a", 0.2243, 1.0028, 0.9708], ["Ag", "4a", 0.2308, 0.8765, 0.5767], ["Ag", "4a", 0.2404, 0.6299, 0.7915], ["Si", "4a", 0.1233, 0.732, 0.2378], ["S", "4a", 0.0075, 0.7275, 0.1214], ["S", "4a", 0.1137, 0.8259, 0.7559], ["S", "4a", 0.1214, 0.502, 0.3589], ["S", "4a", 0.1204, 0.269, -0.0058], ["S", "4a", 0.1275, 0.9642, 0.3579], ["S", "4a", 0.236, 0.728, 0.1166]], "relaxed_in": "r²SCAN", "starting_structure": "a measured one from the Crystallography Open Database"}, "notes_on_the_results": {"notes": ["At long range the share is 13.0%, the inverse of the electronic permittivity, which by perturbation theory in r²SCAN is 7.71, the mean of the principal values 7.48, 7.69 and 7.95.", "The share at short range was tuned on a Wannier function of the topmost isolated valence bands (57 per formula unit). Of the functions nearest to S, which make up 66% of the levels near the valence top, it had the highest mean level in a first trial. Its centre is at S, and its spread is 2.29 Å². The functions nearest to Ag make up 34%, and tuning on one of them could move the gap by a few tenths of an eV or more.", "In exact theory, taking an electron out of the highest filled level costs just that level's depth. A solid's bands are too spread out to show whether a hybrid obeys this, so it is asked of the function. In a cell of 120 atoms, with 0.20 eV added for the hole's periodic images, taking the electron out cost 0.05 eV more than the depth at a share of 25%, and 0.03 eV less than the depth at a share of 29%. A straight line through those gives the tuned share, 27.6%. An error of a tenth in the images' term would move that by 1.0 points.", "Band gap in the tuned hybrid, with spin–orbit coupling: 1.92 eV, direct, at Γ. Without the coupling the band gap is 1.94 eV."]}, "run_times": {"this_calculation": ["Our DFT code, r²SCAN DFPT permittivity and Born charges with their ground state (60 atoms, 24 k-points, further k-points of its own for the field's response): 11 min on 16 vCPUs (AMD EPYC).", "pydefect, image-charge correction: 2 s on 4 vCPUs (AMD EPYC).", "Our DFT code, PBE-based global hybrid single point with band energies (60 atoms, 4 k-points, bands at 1 k-point): 6.1 min on 32 vCPUs (AMD EPYC).", "Our DFT code, range-separated hybrid single point (60 atoms, 4 k-points): 5.5 min on 32 vCPUs (AMD EPYC).", "Our DFT code, r²SCAN+SOC single point with band energies (60 atoms, 8 k-points, with a search for the band edges over many further k-points): 3.4 min on 16 vCPUs (AMD EPYC).", "Our DFT code, PBE-based global hybrid+SOC single point (60 atoms, 4 k-points): 45 min on 32 vCPUs (AMD EPYC)."]}}